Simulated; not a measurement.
{"formula": "Co3O2F4", "space_group": "P-1", "property": "band gap and magnetic moments under pressure", "method": {"name": "r²SCAN+U (U = 2.3 eV on Co), from cells of slightly less and more volume with the shape and atoms relaxed, at 0 K", "program": "dft", "known_error": "In our tests of r²SCAN on nine mostly stiff crystals without moments, the gap's dE/d ln V was on average 1.0 eV from the measured one and its dE/dP 7 meV per GPa, though a soft crystal's error per GPa can be many times that, and those tests say nothing of a magnet's slopes."}, "notes": ["The remaining notes are on the crystal's structure and ground state.", "In our tests on five chlorides and bromides, the gap in r²SCAN with a U was up to 1.5 eV too narrow. We have tested no fluoride, whose gap may be several eV too narrow.", "r²SCAN+U can choose the wrong magnetic order, or give one to a crystal that really has none."], "structure": {"cell": {"a": 4.642, "b": 5.612, "c": 7.612, "alpha": 86.47, "beta": 86.93, "gamma": 87.16}, "sites": [["Co", "1a", 0, 0, 0], ["Co", "1e", 0.5, 0.5, 0], ["Co", "2i", 0.0162, 0.6491, 0.3257], ["Co", "2i", 0.4686, 0.1797, 0.3448], ["O", "2i", 0.1979, 0.3589, 0.4454], ["O", "2i", 0.1831, 0.6955, 0.115], ["F", "2i", 0.2265, 0.035, 0.7532], ["F", "2i", 0.308, 0.1919, 0.1065], ["F", "2i", 0.2988, 0.8688, 0.4377], ["F", "2i", 0.3004, 0.5539, 0.7619]], "relaxed_in": "r²SCAN+U (U = 2.3 eV on Co)", "starting_structure": "a calculated one from the Materials Project"}, "values": {"gap_slope_with_pressure_meV_per_GPa": -26.8, "gap_slope_with_log_volume_eV": 3.36, "least_direct_gap_slope_with_log_volume_eV": 3.25, "log_moment_slope_with_log_volume": 0.2, "hydrostatic_bulk_modulus_GPa": 125}, "ground_state": {"method": "r²SCAN+U", "program": "dft", "energy_above_hull_meV_per_atom": 89, "band_gap_eV": 0.95, "magnetic_order": "ferrimagnetic", "kind_of_order_is_decided_in_this_method": false}, "notes_on_the_results": {"notes": ["With 2% less and more volume (steps of 0.02 in ln V), and the shape and atoms relaxed, in the same magnetic order, the pressure changes by +2.63 and −2.39 GPa, which is a bulk modulus of 125 GPa. Each 1% of volume changes a by 0.45%, b by 0.32% and c by 0.25%, and the angles too.", "The r²SCAN+U gap changes by −66 meV when squeezed and by +69 meV when stretched, so dE/d ln V is 3.36 eV and dE/dP is −26.8 meV per GPa.", "The least direct gap changes by −63 meV when squeezed and by +67 meV when stretched, so its dE/d ln V is 3.25 eV and its dE/dP is −26.0 meV per GPa.", "The integral of the spin density's size, which is 1.11 μB per atom, changes by −0.41% when squeezed and by +0.38% when stretched, so d ln m/d ln V is 0.20. The net moment doesn't change.", "The remaining notes are on the crystal's structure and ground state.", "Another structure of this formula, one from the Materials Project in space group Pmn2_1, lies 11 meV per atom below the crystal."]}, "run_times": {"this_property": ["r²SCAN+U relaxation in a fixed cell, 11 runs (18 atoms, 192 k-points, spin-polarised): from 63 s (2 steps) to 5.7 min (6 steps) on 16 vCPUs (Intel Xeon), summing to 32 min.", "r²SCAN+U single point with band energies, 3 runs (18 atoms, 192 k-points, spin-polarised): from 36 s to 54 s (both of those: bands at 74 k-points) on 16 vCPUs (Intel Xeon), summing to 2.3 min.", "Together these used 9.1 vCPU-hours."]}}